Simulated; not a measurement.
{"formula": "MgIn2SnBr6", "space_group": "R3", "property": "spin–orbit splittings at the band edges", "method": {"name": "r²SCAN with spin–orbit coupling", "program": "dft", "known_error": "In our tests on 11 semiconductors with no atom heavier than tellurium, r²SCAN's split-off energies were typically 5% under the measured ones (in Carrier and Wei, arXiv:cond-mat/0403409), while its gaps are usually too narrow, and its spin splittings have had only one test against measurement (Sakano et al., arXiv:1205.3005)."}, "notes": ["The bands, and so the gap, were made self-consistent with spin–orbit coupling, with no atom moved.", "Coordinates of k are in the reciprocal axes of the conventional cell.", "The remaining notes are on the crystal's structure and ground state.", "The gap of a halide in r²SCAN+rVV10 is typically 25 to 35% too narrow, by our tests."], "values": {"r²SCAN_gap_without_the_coupling_eV": 3.01, "r²SCAN_gap_with_the_coupling_eV": 2.94, "valence_top_at": "near k = (0.08, 0.52, 0.25)", "conduction_bottom_at": "zone-boundary point k = (0.5, 0, 0.5)", "valence_spin_splitting_meV": 32, "conduction_spin_splitting_meV": 0, "conduction_spin_splitting_coefficient_α_eV_Å": 0.09}, "structure": {"cell": {"a": 7.79, "c": 18.38}, "sites": [["Mg", "3a", 0, 0, 0], ["In", "3a", 0, 0, 0.228], ["In", "3a", 0, 0, 0.7288], ["Sn", "3a", 0, 0, 0.4993], ["Br", "9b", 0.0311, 0.6014, 0.7543], ["Br", "9b", 0.0929, 0.3474, 0.5903]], "relaxed_in": "r²SCAN+rVV10", "starting_structure": "a calculated one from the Alexandria database"}, "ground_state": {"method": "r²SCAN+rVV10", "program": "dft", "energy_above_hull_meV_per_atom": 70, "magnetic_order": "none"}, "notes_on_the_results": {"notes": ["Without the coupling, neither edge is a threefold level that lies clear of the other bands, so no split-off energy is given.", "Spins at the valence edge: the band's two branches lie 32 meV apart. The edge is a valley away from the k-points at which time reversal makes them meet, so it has no linear coefficient.", "Spins at the conduction edge: the band's two branches lie within 1 meV of each other. Near the zone-boundary point k = (0.5, 0, 0.5) they part by 2αk, with a linear coefficient α of 0.09 eV Å roughly along [3 −3 −1] and next to nothing across it. The spins keep mostly to one axis, roughly along [3 2 −2]. Their component along it makes up 95% of their squared length, with each direction of k weighted by its splitting squared. The points that are equivalent to it, or nearly, have other axes, and over them all the share is 75%. Rashba's pattern makes up 24% of the spins' squared length, with the same weights."]}, "run_times": {"this_property": ["r²SCAN single point, 2 runs (10 atoms): 9 s (3×3×3 k-mesh) and 20 s (5×5×5 k-mesh) on 4 vCPUs (Intel Xeon).", "r²SCAN single point with band energies, 3 runs (10 atoms, 3×3×3 k-mesh): from 9 s (bands at 15 k-points) to 27 s (bands at 48 k-points) on 4 vCPUs (Intel Xeon), summing to 62 s.", "r²SCAN+SOC single point with band energies (10 atoms, 3×3×3 k-mesh, with a search for the band edges over many further k-points): 23 s on 16 vCPUs (Intel Xeon).", "Together these used 12 vCPU-minutes."]}}